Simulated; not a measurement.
{"formula": "Pb4ZrTi3O12", "space_group": "I4mm", "property": "barrier to an ion's migration", "of": {"ion": "O", "charge": -2, "mechanism": "vacancy", "path": "the easiest"}, "method": {"name": "r²SCAN in a supercell, on paths from nudged elastic bands in the learned potential PET-MAD", "program": "The DFT code, with UPET 0.3.1 and ASE 3.30 for the paths", "known_error": "For doubly charged ions in crystals without moments we have compared only four barriers with measurements, which plain r²SCAN missed by 0.1 to 0.3 eV, three of them too low."}, "notes": ["The barrier is the least energy, above the lowest form of one isolated vacancy, at which the hops that were found join into an endless path. The energy to make the vacancy, its binding to other defects, and zero-point motion are left out.", "The supercell has 80 atoms and repeats every 11.1 Å, with the crystal's lattice held. The vacancy is made by removing O²⁻, against a uniform background charge, so no polaron goes with it.", "The potential's own values come from structures that the learned potential PET-MAD relaxed and DFT didn't. The potential was trained on r²SCAN, and has no notion of charge.", "The limiting hop is that of DFT's path, and needn't be the one that sets the potential's own barrier.", "An element's sites are numbered in the order in which the structure lists them.", "Fixed settings of the search for hops, unless a run says otherwise: BFGS relaxes the defect's forms to 0.015 eV/Å or for 150 steps, whichever comes first. A band starts with 5 to 9 images between its ends, and has springs of 1 eV/Å² and the improved tangent. FIRE moves it to 0.3 eV/Å or for 25 steps, and then, with its top image climbing and looser limits for the others, to 0.04 eV/Å or for 80 steps. A band that passes a resting place is split there. A top image that hasn't settled is then moved on its own, by BFGS. A hop is given up if its ends relax to other places, if over 0.12 eV/Å is left on its top image, or if an atom jumps over 2.2 Å between images. In a larger cell BFGS relaxes each form and saddle to 0.01 eV/Å or for 110 steps, with a saddle kept from moving along its band. Any band still running 120 minutes into the search is stopped, and so is any relaxation at 180 minutes.", "Fixed settings of DFT's correction of a hop: it takes up to 10 quasi-Newton steps, which start from the potential's force constants and move no atom over 0.2 Å. They end once the next is predicted to change the energy by under 0.02 eV, or 0.06 after the last that is allowed, and that change is added. A saddle whose first forces reach 0.15 eV/Å (rms) is also tested by a step off it, if any step is left.", "The values leave out spin–orbit coupling.", "The remaining notes are on the crystal's structure and ground state.", "The gap in r²SCAN is typically 20 to 30% too narrow, by our tests."], "caution": "Some of these results are doubtful; see the notes after them.", "values": {"barrier_eV": 0.66, "path_crosses_the_crystal": "in the ab plane", "hops_calculated_in_DFT": [{"between": "O4 and O4", "length_Å": 2.76, "direction": "along ⟨110⟩", "saddle_above_the_lowest_form_eV": 0.65}, {"between": "O3 and O4", "length_Å": 2.91, "direction": "along ⟨101⟩", "saddle_above_the_lowest_form_eV": 0.66}], "energy_above_the_lowest_form_eV": {"O3": 0.0, "O2": 0.27, "O4": 0.3, "O1": 0.41}, "neighbours_of_the_moving_ion": {"at_the_limiting_saddle": "1 Ti at 1.79 Å and 2 Pb at 2.54 Å", "nearest_other_atom_there": "O at 2.69 Å", "nearest_Ti_there_had_they_not_moved": "1.41 Å", "nearest_Ti_when_it_is_on_its_lattice_site": "2 at 2.01 Å"}, "by_the_learned_potential_alone": {"barrier_without_size_correction_eV": 0.91, "energies_along_the_limiting_hop_without_size_correction_eV": [0.0, 0.24, 0.73, 0.87, 0.75, 0.59, 0.5], "limiting_hop_bows_by_Å": 0.2}}, "structure": {"cell": {"a": 7.869, "c": 8.669}, "sites": [["Pb", "8c", 0.241, 0.241, 0], ["Zr", "2a", 0, 0, 0.2853], ["Ti", "2a", 0, 0, 0.7703], ["Ti", "4b", 0, 0.5, 0.2744], ["O", "2a", 0, 0, 0.0594], ["O", "2a", 0, 0, 0.5675], ["O", "4b", 0, 0.5, 0.0734], ["O", "8d", 0.2482, 0, 0.8185], ["O", "8d", 0.2601, 0, 0.3261]], "relaxed_in": "r²SCAN", "starting_structure": "an ordered model of a disordered alloy, made by putting other elements into a structure from the Materials Project or the Crystallography Open Database and relaxing it with the learned potential PET-OMat"}, "ground_state": {"method": "r²SCAN", "program": "dft", "energy_above_hull_meV_per_atom": 17, "magnetic_order": "none"}, "notes_on_the_results": {"notes": ["As the potential relaxes it in this supercell, without DFT, the vacancy is lowest at O3. It is 0.44 eV higher at O2, 0.49 eV higher at O4 and 0.52 eV higher at O1. A plain vacancy at O5 isn't stable.", "The barrier isn't corrected for the strain between the defect and its periodic copies, which is often worth 0.1 eV. The potential's correction, from a cell of 320 atoms (15.7 Å), wasn't applied, since the potential is too far from r²SCAN here. By a sum over point charges, the charge's interaction with its copies makes the barrier too high by about 0.5 eV divided by the static permittivity, which wasn't calculated.", "On the potential's vacancy and saddle, r²SCAN found forces of 0.13 eV/Å (rms). Relaxing them in r²SCAN moved atoms by up to 0.11 Å. That took 1 step for the vacancy and 1 step for the saddle.", "Joining hops into one network in all three directions takes 1.22 eV, by a calculation that rests partly on structures which only the potential relaxed.", "In the supercell the potential has 0.87 eV for the saddle that limits its own easiest path, and on the same structures, with no atom moved, a second potential, PET-OMat, has 0.56 eV.", "The search follows a limited number of forms and hops, and can miss a lower path. Of 19 candidate hops, 14 were followed to a saddle, and 3 of those proved to be several hops in a row."]}, "run_times": {"this_property": ["The learned potential PET-MAD, relaxations and nudged elastic bands for a vacancy's hops (79 atoms, at least 14 paths, minima and saddles relaxed again with 319 atoms): 63 min on 16 vCPUs (AMD EPYC).", "The learned potential PET-MAD, finite-difference Hessian to precondition DFT's steps, 6 runs (79 atoms): 2.6 to 2.7 min each on 4 vCPUs (AMD EPYC), summing to 16 min.", "r²SCAN single point, 12 runs (79 atoms, 1 k-point, charged cell): 24 to 36 s each on 4 vCPUs (AMD EPYC), summing to 6.7 min.", "Together these used 18 vCPU-hours."]}}